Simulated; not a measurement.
{"formula": "Ag12Zn3Ga", "space_group": "P4/mmm", "property": "relaxed structure and formation energy", "method": {"name": "r²SCAN", "program": "dft", "known_error": "On alloys and other crystals with few anions or none in our tests, it missed measured formation enthalpies by 0.05 eV per atom and volumes by 1.5% on average. Its competing phases and elements may have used any of our builds. Put on one zero, their energies agreed within 0.13 meV per atom in nine of ten, but about one magnetic run in fifty ended in another state."}, "notes": ["A learned potential took the relaxation's first steps, and DFT finished it. No distortion of lower symmetry was looked for, except any that an order of spins or orbitals brings, so the crystal may be unstable against one.", "The hull is built from a list of measured and predicted phases of these elements, in the same method. Most of those were relaxed by a learned potential and then loosely by DFT, which in a few left the potential's cell as it was.", "In our tests the cohesive energies of 22 transition metals missed by 0.4 eV per atom on average, and a compound carries its elements' errors in proportion.", "The states at the Fermi level are averaged over about 0.1 eV.", "A label such as Ag1 counts that element's sites, in the structure's order.", "The formation energy is relative to fcc Ag, hcp Zn and α-Ga.", "Our list of phases has no other structure of this formula, so none was compared."], "structure": {"cell": {"a": 4.051, "c": 16.172}, "sites": [["Ag", "1a", 0, 0, 0], ["Ag", "1b", 0, 0, 0.5], ["Ag", "2g", 0, 0, 0.2484], ["Ag", "4i", 0, 0.5, 0.1241], ["Ag", "4i", 0, 0.5, 0.373], ["Zn", "1c", 0.5, 0.5, 0], ["Zn", "2h", 0.5, 0.5, 0.2483], ["Ga", "1d", 0.5, 0.5, 0.5]], "relaxed_in": "r²SCAN", "before_relaxation": {"source": "a calculated one from the Alexandria database", "space_group": "P4/mmm", "cell": {"a": 4.054, "c": 16.751}, "sites": [["Ag", "1a", 0, 0, 0], ["Ag", "1b", 0, 0, 0.5], ["Ag", "2g", 0, 0, 0.2488], ["Ag", "4i", 0, 0.5, 0.1245], ["Ag", "4i", 0, 0.5, 0.3733], ["Zn", "1c", 0.5, 0.5, 0], ["Zn", "2h", 0.5, 0.5, 0.25], ["Ga", "1d", 0.5, 0.5, 0.5]]}}, "values": {"formation_energy_eV_per_atom": -0.003, "energy_above_hull_meV_per_atom": 24, "cohesive_energy_eV_per_atom": 2.61, "band_gap_eV": 0.0, "states_at_fermi_level_per_eV_per_atom": 0.27, "unenhanced_sommerfeld_coefficient_mJ_per_K2_per_mol_of_atoms": 0.64, "density_g_per_cm3": 9.76, "volume_Å3_per_atom": 16.59, "magnetic_order": "none", "dimensions_of_bonding": 3, "is_polar": false, "nearest_neighbours_Å": {"Ag–Ag": 2.85, "Ag–Zn": 2.85, "Ag–Ga": 2.86}, "neighbours": {"Ag1, Ag3 and Ag4": "8 Ag at 2.85 to 2.86 Å and 4 Zn at 2.85 to 2.86 Å [cuboctahedron]", "Ag2": "4 Ga at 2.86 Å and 8 Ag at 2.88 Å [cuboctahedron]", "Ag5": "8 Ag (6 at 2.86 and 2 at 2.88 Å), 2 Zn at 2.86 Å and 2 Ga at 2.88 Å [cuboctahedron]", "Zn1 and Zn2": "12 Ag at 2.85 to 2.86 Å [cuboctahedron]", "Ga": "12 Ag (4 at 2.86 and 8 at 2.88 Å) [cuboctahedron]"}, "lowest_mixture_of_other_formulas": [{"formula": "Ag2Zn", "space_group": "P-62m", "share_of_atoms": 0.375, "formation_energy_eV_per_atom": -0.038, "structure_is_from": "Alexandria"}, {"formula": "Ag4ZnGa", "space_group": "Pnma", "share_of_atoms": 0.375, "formation_energy_eV_per_atom": -0.036, "structure_is_from": "Alexandria"}, {"formula": "Ag", "share_of_atoms": 0.25}], "energy_above_that_mixture_meV_per_atom": 24}, "notes_on_the_results": {"notes": ["The relaxed crystal is itself among the listed phases, one from Alexandria.", "No lower state came from starting with parallel spins."]}, "run_times": {"relaxation_and_ground_state": ["The learned potential PET-MAD, first guess at the structure, which DFT may not use (16 atoms): 15 s on 4 vCPUs (AMD EPYC).", "r²SCAN single point, 4 runs (16 atoms): from 19 s (144 k-points, light settings) to 39 s (144 k-points, spin-polarised, light settings) on 4 vCPUs (Intel Xeon), summing to 1.9 min.", "r²SCAN single point (16 atoms, 768 k-points): 19 s on 16 vCPUs (Intel Xeon).", "r²SCAN relaxation, 2 runs (16 atoms): 9 s (243 k-points, 5 steps) and 22 s (768 k-points, 4 steps) on 16 vCPUs (AMD EPYC).", "r²SCAN single point with band energies (16 atoms, 196 k-points, bands at 103 k-points): 16 s on 16 vCPUs (AMD EPYC).", "Together these used 26 vCPU-minutes."]}}